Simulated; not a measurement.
{"material": "amorphous SiO₂/largely crystalline HfO₂ with an oxide layer of 50% Pa and 50% Ta, at 3.6×10¹⁴ cations/cm²", "family": "thinner and thicker dipole layers between amorphous silica and largely crystalline hafnia", "design": {"dopant": "Ta", "codopant": "Pa", "share": 50, "cations": 4}, "added_cations_1e14_per_cm2": {"Pa": 1.81, "Ta": 1.81}, "method": "Learned potentials made this structure. NEP89 quenched the two films, and PET-MAD relaxed them, and then, with every mass set to 25 u, melted the middle of the stack at 5000 K, held it at 3200 K for 4.5 ps, cooled it to 1400 K in 9 ps and then to 100 K, and relaxed it. r²SCAN at 500 eV (PAW, Γ point, dipole correction) then relaxed it for up to 12 steps, towards 0.12 eV/Å. Atoms tagged 0 stayed where the potentials put them, and those tagged 2 moved as one body. The undoped stacks' and crystalline oxides' values were calculated beforehand in the DFT code, with the same PAW files. A threshold shift is the vacuum step of a blank, which is the same stack with a layer of HfO₂, less this stack's. The blank's layer has as many cations as this one. What HSE06 adds to the blank is taken from a blank with eight. No cell was tested for whether bonds still join the silica to the hafnia.", "check_against_measurements": "At this dose the method failed its check. With La, Al and Y, mean shifts from the blank were 0.165 V off, where predicting no shift gives 0.166, though the three came out in the measured order. From the stack with no layer, which wasn't the check's zero, they were 0.05 V off. The measured values were interpolated or scaled from other doses, and the other elements and quantities are unchecked at this one. No measured shift was compared for Pa. Measured with Ta alone, in other stacks: about +0.1 V from a cap of unknown dose (Sato et al., VLSI Symposium 2008).", "limits": "There is no silicon channel, gate metal or fixed charge, and the layer was put at the interface by hand. The potentials have no explicit long-range electrostatics. PET-MAD's energies favour large dipoles more than r²SCAN's do, so it probably exaggerates differences between layers. The slab's free faces can set its gap. The melt's height is fixed by an assumed volume for each oxide, which the added thickness mostly repeats.", "note": "This is one small glass. Its step scatters from glass to glass by 0.6 to 1.2 V, depending on the layer, so only the mean of many is a prediction. A state's shares are as the DFT code divides it among the atoms, and another division would give other shares.", "zero_of_the_shifts": "The blank only adds HfO₂ to HfO₂, which should shift nothing, yet its vacuum step lies 0.21 ± 0.05 V from that of the stack with no layer, for an unknown cause. So the zero of these shifts is unsure by about that much, and those from the blank were mostly more negative than the measured ones.", "threshold_shift_of_all_cells_V": {"mean": -0.216, "standard_error": 0.064, "cells": 125, "mean_from_the_stack_with_no_layer": -0.003}, "r2SCAN": {"vacuum_step_hafnia_less_silica_eV": -1.519, "slab_gap_eV": 3.399, "highest_filled_state_shares": {"O": 0.96, "Si": 0.0, "Hf": 0.04, "Ta": 0.0, "Pa": 0.0}, "lowest_empty_state_shares": {"O": 0.09, "Si": 0.0, "Hf": 0.01, "Ta": 0.0, "Pa": 0.9}, "threshold_shift_V": 0.296, "largest_force_left_eV_per_angstrom": 0.111, "dopants": {"Pa": {"effective_coordination_number": 5.1, "oxygen_bond_angstrom": 2.144, "share_of_its_oxygens_on_Si": 0.0, "share_of_its_oxygens_on_Hf": 0.7}, "Ta": {"effective_coordination_number": 4.67, "oxygen_bond_angstrom": 1.904, "share_of_its_oxygens_on_Si": 0.3, "share_of_its_oxygens_on_Hf": 0.6}}, "Si_O_Si_bridges": 43, "oxygens_on_one_Si": 10, "O_O_bonds": 0}, "structure_from_the_learned_potentials": {"cell_angstrom": [10.5, 10.5, 28.0], "elements": "O O Si O Si O Si O O O O Si O Si O O Si O O O O O O Si O O O O Si O O O Si Si Si O O Si O O Si O Si O O Si Si O O Si O Si Si O Si Si O O O O O O O O O O O Si O O Si Si Hf O O Hf O Hf Hf O O O O O O Hf O Hf O O O O O Hf Hf O Hf Hf O O Hf Hf O O Hf Hf Hf O O Hf O Hf O O O O O O Hf Hf O O O Hf O Hf O O O O O O O O O O O O Hf O O O Hf Hf O Ta O O Ta O O Pa O O O O O Pa", "tags": "11100011000100101010111111001111011110100100110001010000101110011011010122222211221222221121222212211121121121211122221212121121112111112112112111111111111111", "positions_angstrom": [[7.407, 2.959, 10.249], [3.686, 5.749, 9.621], [1.136, 8.006, 11.193], [10.055, 2.446, 8.888], [4.059, 4.326, 5.938], [10.076, 6.903, 7.73], [2.64, 7.155, 13.443], [6.689, 0.915, 11.6], [9.13, 8.247, 5.852], [6.52, 6.773, 7.693], [8.006, 0.011, 5.784], [2.346, 0.356, 11.938], [5.602, 4.932, 5.873], [1.937, 6.441, 5.63], [1.366, 7.682, 9.631], [5.473, 0.71, 6.521], [5.02, 6.328, 10.333], [7.048, 4.171, 7.925], [7.681, 6.836, 12.141], [9.766, 10.467, 7.637], [8.946, 0.421, 10.103], [3.208, 5.889, 14.327], [5.456, 7.776, 9.709], [3.496, 1.731, 9.382], [6.41, 5.359, 10.176], [10.098, 7.641, 11.478], [3.003, 5.303, 5.092], [2.064, 6.485, 7.256], [8.244, 0.462, 11.561], [5.704, 3.458, 12.1], [2.964, 3.217, 9.622], [4.913, 6.277, 11.926], [3.913, 1.186, 6.365], [8.509, 7.946, 11.355], [7.482, 4.355, 9.457], [0.691, 1.148, 15.285], [2.252, 7.034, 11.884], [9.46, 9.825, 6.146], [9.029, 4.835, 9.491], [7.665, 1.368, 7.978], [1.809, 9.397, 5.888], [8.067, 7.961, 9.759], [6.841, 5.403, 6.87], [6.835, 9.361, 7.897], [8.287, 9.422, 12.06], [10.345, 3.872, 9.654], [6.793, 7.977, 8.752], [0.389, 10.054, 5.363], [3.007, 0.001, 5.655], [1.205, 2.253, 14.231], [3.948, 2.685, 5.646], [2.794, 4.621, 8.866], [1.074, 7.456, 8.091], [0.328, 6.162, 5.326], [9.141, 1.09, 8.653], [9.542, 6.713, 6.204], [10.382, 3.249, 13.93], [3.537, 4.511, 7.419], [3.706, 0.067, 12.771], [1.586, 1.514, 12.826], [1.132, 4.709, 9.055], [3.166, 1.264, 7.81], [1.465, 8.93, 7.451], [10.408, 3.559, 11.259], [1.428, 9.527, 11.708], [2.218, 7.992, 5.126], [9.04, 1.583, 12.448], [6.091, 2.322, 11.033], [8.254, 5.712, 6.09], [2.676, 0.804, 10.418], [6.946, 0.243, 7.027], [9.468, 3.153, 12.524], [9.806, 8.71, 22.47], [2.802, 2.212, 20.901], [8.051, 4.616, 22.897], [8.054, 0.802, 21.382], [9.8, 2.214, 20.898], [4.553, 0.802, 21.385], [2.576, 4.823, 16.047], [2.644, 4.167, 17.936], [2.802, 7.46, 20.885], [1.054, 9.854, 22.902], [3.678, 10.041, 15.871], [8.057, 9.858, 22.903], [9.804, 4.933, 21.082], [6.304, 8.711, 22.474], [6.302, 10.187, 21.093], [1.055, 6.048, 21.365], [2.674, 7.088, 16.711], [9.844, 0.082, 18.048], [4.55, 9.858, 22.908], [9.169, 6.52, 14.796], [9.809, 7.46, 20.882], [2.804, 3.466, 22.483], [6.303, 3.469, 22.478], [8.052, 2.172, 22.854], [2.492, 9.92, 17.567], [9.802, 3.466, 22.48], [9.805, 10.187, 21.086], [2.194, 1.193, 18.28], [5.943, 9.454, 18.693], [6.509, 5.317, 12.7], [4.555, 2.17, 22.858], [1.252, 7.666, 14.07], [0.305, 7.495, 15.726], [1.054, 0.801, 21.38], [6.162, 5.518, 18.066], [9.442, 3.838, 17.172], [1.054, 7.412, 22.841], [9.679, 5.454, 18.262], [1.054, 4.61, 22.898], [7.575, 7.534, 15.598], [6.442, 0.115, 17.252], [0.977, 9.34, 16.349], [6.304, 4.934, 21.077], [8.056, 7.418, 22.836], [6.299, 2.213, 20.898], [2.806, 4.93, 21.084], [8.954, 4.518, 15.351], [8.054, 6.051, 21.363], [5.953, 3.553, 18.2], [4.555, 4.615, 22.899], [9.719, 7.425, 17.647], [2.803, 8.709, 22.473], [1.394, 8.768, 18.922], [4.624, 7.116, 15.537], [1.049, 2.167, 22.855], [8.521, 1.379, 15.822], [0.623, 5.495, 16.161], [4.357, 2.18, 16.657], [6.306, 7.463, 20.884], [4.519, 6.107, 19.215], [4.66, 5.344, 16.509], [7.851, 9.162, 19.246], [9.064, 9.01, 15.539], [6.254, 6.298, 14.506], [4.557, 7.417, 22.836], [5.78, 1.056, 14.491], [2.742, 7.075, 18.77], [2.804, 10.185, 21.089], [7.979, 5.774, 19.251], [0.984, 6.015, 19.222], [4.554, 6.049, 21.363], [9.781, 8.821, 19.074], [6.028, 8.789, 14.894], [9.846, 0.145, 16.19], [5.048, 1.821, 9.861], [3.831, 8.177, 13.882], [4.7, 10.078, 14.349], [3.968, 8.771, 18.466], [6.09, 7.602, 17.17], [6.487, 2.045, 16.324], [8.357, 4.239, 12.97], [2.265, 3.221, 14.929], [4.763, 0.704, 19.256], [7.139, 3.69, 15.259], [7.837, 5.764, 16.727], [3.812, 2.587, 18.592]]}, "structure_after_r2SCAN": {"cell_angstrom": [10.5, 10.5, 28.0], "elements": "O O Si O Si O Si O O O O Si O Si O O Si O O O O O O Si O O O O Si O O O Si Si Si O O Si O O Si O Si O O Si Si O O Si O Si Si O Si Si O O O O O O O O O O O Si O O Si Si Hf O O Hf O Hf Hf O O O O O O Hf O Hf O O O O O Hf Hf O Hf Hf O O Hf Hf O O Hf Hf Hf O O Hf O Hf O O O O O O Hf Hf O O O Hf O Hf O O O O O O O O O O O O Hf O O O Hf Hf O Ta O O Ta O O Pa O O O O O Pa", "tags": "11100011000100101010111111001111011110100100110001010000101110011011010122222211221222221121222212211121121121211122221212121121112111112112112111111111111111", "positions_angstrom": [[7.42, 2.884, 10.217], [3.721, 5.691, 9.611], [1.133, 7.769, 11.182], [10.055, 2.446, 8.888], [4.059, 4.326, 5.938], [10.076, 6.903, 7.73], [2.593, 6.693, 13.359], [6.716, 0.772, 11.524], [9.13, 8.247, 5.852], [6.52, 6.773, 7.693], [8.006, 0.011, 5.784], [2.384, 0.086, 11.889], [5.602, 4.932, 5.873], [1.937, 6.441, 5.63], [1.402, 7.601, 9.616], [5.473, 0.71, 6.521], [5.042, 6.274, 10.327], [7.048, 4.171, 7.925], [7.688, 6.671, 12.135], [9.766, 10.467, 7.637], [8.959, 0.324, 10.05], [3.187, 5.421, 14.212], [5.474, 7.737, 9.733], [3.51, 1.639, 9.387], [6.417, 5.282, 10.174], [10.091, 7.416, 11.432], [3.003, 5.303, 5.092], [2.064, 6.485, 7.256], [8.262, 0.294, 11.503], [5.676, 3.282, 12.039], [3.015, 3.141, 9.646], [4.924, 6.16, 11.918], [3.913, 1.186, 6.365], [8.515, 7.779, 11.334], [7.501, 4.297, 9.451], [0.642, 0.674, 15.154], [2.213, 6.706, 11.796], [9.46, 9.825, 6.146], [9.042, 4.792, 9.536], [7.665, 1.368, 7.978], [1.809, 9.397, 5.888], [8.069, 7.879, 9.745], [6.841, 5.403, 6.87], [6.835, 9.361, 7.897], [8.327, 9.266, 12.02], [10.368, 3.839, 9.68], [6.793, 7.977, 8.752], [0.389, 10.054, 5.363], [3.007, 0.001, 5.655], [1.159, 1.834, 14.171], [3.948, 2.685, 5.646], [2.827, 4.55, 8.887], [1.074, 7.456, 8.091], [0.328, 6.162, 5.326], [9.141, 1.09, 8.653], [9.542, 6.713, 6.204], [10.39, 2.914, 13.91], [3.537, 4.511, 7.419], [3.694, -0.281, 12.769], [1.564, 1.221, 12.729], [1.168, 4.644, 9.084], [3.166, 1.264, 7.81], [1.465, 8.93, 7.451], [10.444, 3.461, 11.27], [1.459, 9.27, 11.694], [2.218, 7.992, 5.126], [9.08, 1.384, 12.387], [6.115, 2.177, 10.962], [8.254, 5.712, 6.09], [2.742, 0.644, 10.409], [6.946, 0.243, 7.027], [9.507, 2.939, 12.485], [9.694, 7.958, 22.356], [2.691, 1.46, 20.788], [7.94, 3.864, 22.783], [7.943, 0.05, 21.268], [9.689, 1.463, 20.785], [4.442, 0.05, 21.271], [2.523, 4.336, 15.939], [2.589, 3.587, 17.785], [2.691, 6.708, 20.771], [0.942, 9.102, 22.788], [3.743, 9.385, 15.912], [7.946, 9.107, 22.789], [9.693, 4.181, 20.968], [6.193, 7.959, 22.36], [6.191, 9.435, 20.979], [0.944, 5.296, 21.251], [2.562, 6.552, 16.615], [9.782, -0.543, 17.982], [4.439, 9.106, 22.794], [9.115, 6.038, 14.753], [9.698, 6.709, 20.768], [2.693, 2.714, 22.369], [6.192, 2.717, 22.364], [7.94, 1.421, 22.74], [2.464, 9.293, 17.553], [9.691, 2.715, 22.367], [9.694, 9.435, 20.972], [2.072, 0.59, 18.183], [5.865, 8.829, 18.581], [6.504, 5.11, 12.609], [4.444, 1.419, 22.744], [1.18, 7.115, 13.995], [0.274, 6.967, 15.673], [0.942, 0.049, 21.267], [6.081, 4.927, 17.953], [9.344, 3.251, 17.033], [0.942, 6.66, 22.727], [9.599, 4.847, 18.134], [0.943, 3.858, 22.784], [7.55, 7.056, 15.56], [6.457, -0.427, 17.246], [0.987, 8.827, 16.262], [6.192, 4.182, 20.963], [7.945, 6.666, 22.722], [6.188, 1.461, 20.784], [2.694, 4.179, 20.97], [8.849, 4.034, 15.245], [7.943, 5.299, 21.249], [5.893, 2.964, 18.059], [4.444, 3.863, 22.785], [9.606, 6.849, 17.546], [2.692, 7.957, 22.359], [1.309, 8.109, 18.83], [4.557, 6.675, 15.481], [0.938, 1.416, 22.741], [8.492, 0.801, 15.754], [0.549, 4.961, 16.11], [4.304, 1.505, 16.688], [6.194, 6.712, 20.77], [4.415, 5.391, 19.116], [4.587, 4.878, 16.407], [7.762, 8.527, 19.187], [9.059, 8.508, 15.463], [6.214, 5.837, 14.468], [4.446, 6.665, 22.722], [5.737, 0.561, 14.518], [2.655, 6.403, 18.68], [2.692, 9.433, 20.975], [7.884, 5.093, 19.14], [0.888, 5.336, 19.114], [4.443, 5.298, 21.25], [9.691, 8.207, 18.999], [6.021, 8.3, 14.787], [9.856, -0.381, 16.123], [5.08, 1.689, 9.792], [3.733, 7.748, 13.85], [4.666, 9.582, 14.317], [3.905, 8.065, 18.436], [6.034, 7.102, 17.108], [6.494, 1.505, 16.315], [8.358, 3.97, 12.964], [2.289, 2.715, 14.865], [4.585, 0.025, 19.141], [7.079, 3.106, 15.198], [7.749, 5.23, 16.632], [3.67, 1.97, 18.521]]}, "run_times": ["melt and quench of 2 cells with the learned potential PET-MAD, 64 runs (158 atoms): 1,996 to 6,061 s each on 4 vCPUs (AMD EPYC, Intel Xeon).", "r²SCAN relaxation, 128 runs (158 atoms): 222 to 3,724 s each on 16 vCPUs (AMD EPYC, Intel Xeon).", "HSE06 single point, 4 runs (158 atoms): 370 to 707 s each on 16 vCPUs (AMD EPYC, Intel Xeon)."]}